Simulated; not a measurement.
{"formula": "Sr6Ge5N2", "space_group": "Pmmn", "property": "shifts of the vibrations at Γ with pressure", "method": {"name": "harmonic modes at Γ, from force constants by perturbation theory in r²SCAN, in cells with 2% less and more volume, with the shape and atoms relaxed", "program": "The DFT code, with our own scripts for the modes and their slopes", "known_error": "In our only test on a metal, Sb, the slope was nearly twice the measured one, while in 14 insulators without moments, half of 62 measured slopes, all under 10 cm⁻¹ per GPa, were met within 0.4."}, "notes": ["A Grüneisen parameter is −d ln ν/d ln V, and a slope is that times the frequency over the bulk modulus, both at zero pressure and 0 K.", "Under 50 cm⁻¹ neither a Grüneisen parameter nor a slope counts as a value, since a small error in the forces can change them much.", "In our tests, two codes' Grüneisen parameters differed by up to 0.15 for lines above 170 cm⁻¹, and mostly by up to 0.4 for those from 90 to 150, and none under 90 was compared. For a line near 90 cm⁻¹ that pressure softens fast, they were −5.9 and −4.4.", "In our tests on 20 non-magnetic metals in r²SCAN, 1.5 times the k-points along each axis changed the highest line's Grüneisen parameter by 3% or less in 18, and by 10 and 14% in the other two.", "The k-points can move a metal's low modes far: in our tests a denser mesh raised one by half in one metal, and made a large imaginary one real in another."], "caution": "Some of these results are doubtful; see the notes after them.", "values": {"highest_mode_slope_cm-1_per_GPa": 9.9, "highest_mode_gruneisen_parameter": 0.74, "least_gruneisen_parameter_of_modes_from_50_cm-1": 0.5, "modes": [{"frequency_cm-1": 42, "symmetry": "B2u", "allowed_in": "infrared", "gruneisen_parameter": null, "slope_cm-1_per_GPa": null, "kinetic_energy_and_motion": "Ge 51%, Sr 47%"}, {"frequency_cm-1": 43, "symmetry": "B3g", "allowed_in": "Raman", "gruneisen_parameter": null, "slope_cm-1_per_GPa": null, "kinetic_energy_and_motion": "Ge 62%, Sr 36%"}, {"frequency_cm-1": 44, "symmetry": "Ag", "allowed_in": "Raman", "gruneisen_parameter": null, "slope_cm-1_per_GPa": null, "kinetic_energy_and_motion": "Sr 59%, Ge 37%"}, {"frequency_cm-1": 50, "symmetry": "B2g", "allowed_in": "Raman", "gruneisen_parameter": null, "slope_cm-1_per_GPa": null, "kinetic_energy_and_motion": "Sr 65%, Ge 30%"}, {"frequency_cm-1": 52, "symmetry": "Au", "allowed_in": "neither Raman nor infrared", "gruneisen_parameter": 1.2, "slope_cm-1_per_GPa": 1.3, "kinetic_energy_and_motion": "Sr 51%, Ge 48%"}, {"frequency_cm-1": 67, "symmetry": "Ag", "allowed_in": "Raman", "gruneisen_parameter": 1.6, "slope_cm-1_per_GPa": 2.2, "kinetic_energy_and_motion": "Ge 63%, Sr 36%"}, {"frequency_cm-1": 70, "symmetry": "B3g", "allowed_in": "Raman", "gruneisen_parameter": 1.4, "slope_cm-1_per_GPa": 2.0, "kinetic_energy_and_motion": "Sr 77%, Ge 18%"}, {"frequency_cm-1": 72, "symmetry": "B3u", "allowed_in": "infrared", "gruneisen_parameter": 0.5, "slope_cm-1_per_GPa": 0.7, "kinetic_energy_and_motion": "Sr 58%, Ge 38%"}, {"frequency_cm-1": 72, "symmetry": "B2g", "allowed_in": "Raman", "gruneisen_parameter": 1.2, "slope_cm-1_per_GPa": 1.8, "kinetic_energy_and_motion": "Sr 56%, Ge 42%"}, {"frequency_cm-1": 78, "symmetry": "B2u", "allowed_in": "infrared", "gruneisen_parameter": 1.5, "slope_cm-1_per_GPa": 2.5, "kinetic_energy_and_motion": "Sr 62%, Ge 37%"}, {"frequency_cm-1": 78, "symmetry": "B1u", "allowed_in": "infrared", "gruneisen_parameter": 1.6, "slope_cm-1_per_GPa": 2.6, "kinetic_energy_and_motion": "Ge 74%, Sr 26%"}, {"frequency_cm-1": 85, "symmetry": "B1g", "allowed_in": "Raman", "gruneisen_parameter": 1.4, "slope_cm-1_per_GPa": 2.4, "kinetic_energy_and_motion": "Sr 67%, Ge 32%"}, {"frequency_cm-1": 86, "symmetry": "B1u", "allowed_in": "infrared", "gruneisen_parameter": 1.1, "slope_cm-1_per_GPa": 2.0, "kinetic_energy_and_motion": "Sr 67%, Ge 32%"}, {"frequency_cm-1": 87, "symmetry": "B3g", "allowed_in": "Raman", "gruneisen_parameter": 1.3, "slope_cm-1_per_GPa": 2.3, "kinetic_energy_and_motion": "Ge 54%, Sr 46%"}, {"frequency_cm-1": 90, "symmetry": "B3g", "allowed_in": "Raman", "gruneisen_parameter": 1.0, "slope_cm-1_per_GPa": 1.9, "kinetic_energy_and_motion": "Sr 64%, Ge 36%"}, {"frequency_cm-1": 91, "symmetry": "B2u", "allowed_in": "infrared", "gruneisen_parameter": 1.8, "slope_cm-1_per_GPa": 3.5, "kinetic_energy_and_motion": "Ge 63%, Sr 37%"}, {"frequency_cm-1": 93, "symmetry": "B3u", "allowed_in": "infrared", "gruneisen_parameter": 1.8, "slope_cm-1_per_GPa": 3.5, "kinetic_energy_and_motion": "Sr 98%"}, {"frequency_cm-1": 95, "symmetry": "B2g", "allowed_in": "Raman", "gruneisen_parameter": 1.8, "slope_cm-1_per_GPa": 3.6, "kinetic_energy_and_motion": "Sr 99%"}, {"frequency_cm-1": 96, "symmetry": "Au", "allowed_in": "neither Raman nor infrared", "gruneisen_parameter": 1.7, "slope_cm-1_per_GPa": 3.4, "kinetic_energy_and_motion": "Sr 89%"}, {"frequency_cm-1": 99, "symmetry": "B1u", "allowed_in": "infrared", "gruneisen_parameter": 1.5, "slope_cm-1_per_GPa": 3.1, "kinetic_energy_and_motion": "Sr 80%, Ge 20%"}, {"frequency_cm-1": 100, "symmetry": "B3u", "allowed_in": "infrared", "gruneisen_parameter": 1.5, "slope_cm-1_per_GPa": 3.1, "kinetic_energy_and_motion": "Sr 94%"}, {"frequency_cm-1": 100, "symmetry": "B1g", "allowed_in": "Raman", "gruneisen_parameter": 1.9, "slope_cm-1_per_GPa": 3.9, "kinetic_energy_and_motion": "Ge 66%, Sr 33%"}, {"frequency_cm-1": 103, "symmetry": "B2u", "allowed_in": "infrared", "gruneisen_parameter": 1.4, "slope_cm-1_per_GPa": 2.9, "kinetic_energy_and_motion": "Sr 76%, Ge 22%"}, {"frequency_cm-1": 103, "symmetry": "Ag", "allowed_in": "Raman", "gruneisen_parameter": 1.2, "slope_cm-1_per_GPa": 2.5, "kinetic_energy_and_motion": "Sr 87%"}, {"frequency_cm-1": 104, "symmetry": "Ag", "allowed_in": "Raman", "gruneisen_parameter": 1.2, "slope_cm-1_per_GPa": 2.6, "kinetic_energy_and_motion": "Ge 67%, Sr 33%"}, {"frequency_cm-1": 104, "symmetry": "B3g", "allowed_in": "Raman", "gruneisen_parameter": 1.2, "slope_cm-1_per_GPa": 2.7, "kinetic_energy_and_motion": "Ge 54%, Sr 45%"}, {"frequency_cm-1": 105, "symmetry": "B1u", "allowed_in": "infrared", "gruneisen_parameter": 1.4, "slope_cm-1_per_GPa": 3.1, "kinetic_energy_and_motion": "Ge 63%, Sr 37%"}, {"frequency_cm-1": 113, "symmetry": "B2g", "allowed_in": "Raman", "gruneisen_parameter": 1.2, "slope_cm-1_per_GPa": 2.7, "kinetic_energy_and_motion": "Sr 80%, Ge 20%"}, {"frequency_cm-1": 113, "symmetry": "B1g", "allowed_in": "Raman", "gruneisen_parameter": 1.1, "slope_cm-1_per_GPa": 2.6, "kinetic_energy_and_motion": "Sr 96%"}, {"frequency_cm-1": 116, "symmetry": "B2g", "allowed_in": "Raman", "gruneisen_parameter": 1.5, "slope_cm-1_per_GPa": 3.6, "kinetic_energy_and_motion": "Sr 61%, Ge 39%"}, {"frequency_cm-1": 124, "symmetry": "Ag", "allowed_in": "Raman", "gruneisen_parameter": 1.9, "slope_cm-1_per_GPa": 4.9, "kinetic_energy_and_motion": "Sr 65%, Ge 35%"}, {"frequency_cm-1": 125, "symmetry": "B2u", "allowed_in": "infrared", "gruneisen_parameter": 1.8, "slope_cm-1_per_GPa": 4.5, "kinetic_energy_and_motion": "Sr 73%, Ge 26%"}, {"frequency_cm-1": 126, "symmetry": "Ag", "allowed_in": "Raman", "gruneisen_parameter": 1.4, "slope_cm-1_per_GPa": 3.7, "kinetic_energy_and_motion": "Ge 67%, Sr 33%"}, {"frequency_cm-1": 126, "symmetry": "Au", "allowed_in": "neither Raman nor infrared", "gruneisen_parameter": 1.5, "slope_cm-1_per_GPa": 3.8, "kinetic_energy_and_motion": "Sr 58%, Ge 42%"}, {"frequency_cm-1": 128, "symmetry": "B1u", "allowed_in": "infrared", "gruneisen_parameter": 1.8, "slope_cm-1_per_GPa": 4.7, "kinetic_energy_and_motion": "Sr 58%, Ge 42%"}, {"frequency_cm-1": 129, "symmetry": "B3g", "allowed_in": "Raman", "gruneisen_parameter": 1.7, "slope_cm-1_per_GPa": 4.6, "kinetic_energy_and_motion": "Sr 75%, Ge 23%"}, {"frequency_cm-1": 130, "symmetry": "B3u", "allowed_in": "infrared", "gruneisen_parameter": 1.5, "slope_cm-1_per_GPa": 4.1, "kinetic_energy_and_motion": "Sr 56%, Ge 44%"}, {"frequency_cm-1": 135, "symmetry": "B2u", "allowed_in": "infrared", "gruneisen_parameter": 1.8, "slope_cm-1_per_GPa": 5.1, "kinetic_energy_and_motion": "Sr 70%, Ge 28%"}, {"frequency_cm-1": 139, "symmetry": "Ag", "allowed_in": "Raman", "gruneisen_parameter": 1.5, "slope_cm-1_per_GPa": 4.3, "kinetic_energy_and_motion": "Sr 74%, Ge 25%"}, {"frequency_cm-1": 139, "symmetry": "B3g", "allowed_in": "Raman", "gruneisen_parameter": 1.7, "slope_cm-1_per_GPa": 4.8, "kinetic_energy_and_motion": "Sr 70%, Ge 30%"}, {"frequency_cm-1": 140, "symmetry": "B2u", "allowed_in": "infrared", "gruneisen_parameter": 1.1, "slope_cm-1_per_GPa": 3.2, "kinetic_energy_and_motion": "Sr 74%, Ge 24%"}, {"frequency_cm-1": 143, "symmetry": "B3g", "allowed_in": "Raman", "gruneisen_parameter": 1.5, "slope_cm-1_per_GPa": 4.3, "kinetic_energy_and_motion": "Sr 68%, Ge 29%"}, {"frequency_cm-1": 145, "symmetry": "B1u", "allowed_in": "infrared", "gruneisen_parameter": 1.2, "slope_cm-1_per_GPa": 3.7, "kinetic_energy_and_motion": "Sr 89%"}, {"frequency_cm-1": 146, "symmetry": "B1u", "allowed_in": "infrared", "gruneisen_parameter": 1.3, "slope_cm-1_per_GPa": 3.9, "kinetic_energy_and_motion": "Sr 94%"}, {"frequency_cm-1": 146, "symmetry": "Ag", "allowed_in": "Raman", "gruneisen_parameter": 1.4, "slope_cm-1_per_GPa": 4.2, "kinetic_energy_and_motion": "Sr 91%"}, {"frequency_cm-1": 151, "symmetry": "B3u", "allowed_in": "infrared", "gruneisen_parameter": 1.1, "slope_cm-1_per_GPa": 3.6, "kinetic_energy_and_motion": "Ge 56%, Sr 35%; shifts GeN₂ groups"}, {"frequency_cm-1": 151, "symmetry": "B2g", "allowed_in": "Raman", "gruneisen_parameter": 1.2, "slope_cm-1_per_GPa": 3.6, "kinetic_energy_and_motion": "Ge 55%, Sr 36%; shifts GeN₂ groups"}, {"frequency_cm-1": 154, "symmetry": "B1u", "allowed_in": "infrared", "gruneisen_parameter": 1.6, "slope_cm-1_per_GPa": 4.9, "kinetic_energy_and_motion": "Sr 60%, Ge 39%"}, {"frequency_cm-1": 156, "symmetry": "B2u", "allowed_in": "infrared", "gruneisen_parameter": 1.7, "slope_cm-1_per_GPa": 5.4, "kinetic_energy_and_motion": "Sr 53%, Ge 46%"}, {"frequency_cm-1": 159, "symmetry": "B3g", "allowed_in": "Raman", "gruneisen_parameter": 1.3, "slope_cm-1_per_GPa": 4.3, "kinetic_energy_and_motion": "Sr 63%, Ge 35%"}, {"frequency_cm-1": 161, "symmetry": "Ag", "allowed_in": "Raman", "gruneisen_parameter": 1.1, "slope_cm-1_per_GPa": 3.7, "kinetic_energy_and_motion": "Sr 88%"}, {"frequency_cm-1": 195, "symmetry": "B2u", "allowed_in": "infrared", "gruneisen_parameter": 1.26, "slope_cm-1_per_GPa": 5.1, "kinetic_energy_and_motion": "Ge 49%, Sr 40%; shifts GeN₂ groups"}, {"frequency_cm-1": 204, "symmetry": "B3g", "allowed_in": "Raman", "gruneisen_parameter": 1.23, "slope_cm-1_per_GPa": 5.2, "kinetic_energy_and_motion": "Ge 48%, Sr 40%"}, {"frequency_cm-1": 211, "symmetry": "B2u", "allowed_in": "infrared", "gruneisen_parameter": 0.93, "slope_cm-1_per_GPa": 4.0, "kinetic_energy_and_motion": "Ge 89%; stretches Ge–Ge"}, {"frequency_cm-1": 212, "symmetry": "B1u", "allowed_in": "infrared", "gruneisen_parameter": 1.08, "slope_cm-1_per_GPa": 4.7, "kinetic_energy_and_motion": "Ge 61%, Sr 28%; shifts GeN₂ groups"}, {"frequency_cm-1": 214, "symmetry": "Ag", "allowed_in": "Raman", "gruneisen_parameter": 1.13, "slope_cm-1_per_GPa": 5.0, "kinetic_energy_and_motion": "Ge 59%, Sr 31%; shifts GeN₂ groups"}, {"frequency_cm-1": 215, "symmetry": "B1u", "allowed_in": "infrared", "gruneisen_parameter": 0.93, "slope_cm-1_per_GPa": 4.1, "kinetic_energy_and_motion": "Ge 98%; stretches Ge–Ge"}, {"frequency_cm-1": 217, "symmetry": "B3g", "allowed_in": "Raman", "gruneisen_parameter": 1.04, "slope_cm-1_per_GPa": 4.7, "kinetic_energy_and_motion": "Ge 53%, N 35%"}, {"frequency_cm-1": 219, "symmetry": "B2u", "allowed_in": "infrared", "gruneisen_parameter": 1.06, "slope_cm-1_per_GPa": 4.8, "kinetic_energy_and_motion": "N 78%; turns GeN₂ groups"}, {"frequency_cm-1": 220, "symmetry": "Ag", "allowed_in": "Raman", "gruneisen_parameter": 0.9, "slope_cm-1_per_GPa": 4.1, "kinetic_energy_and_motion": "Ge 97%; stretches Ge–Ge"}, {"frequency_cm-1": 222, "symmetry": "Au", "allowed_in": "neither Raman nor infrared", "gruneisen_parameter": 1.22, "slope_cm-1_per_GPa": 5.6, "kinetic_energy_and_motion": "Ge 100%; stretches Ge–Ge"}, {"frequency_cm-1": 222, "symmetry": "B3g", "allowed_in": "Raman", "gruneisen_parameter": 1.01, "slope_cm-1_per_GPa": 4.6, "kinetic_energy_and_motion": "N 50%, Ge 48%"}, {"frequency_cm-1": 223, "symmetry": "B3u", "allowed_in": "infrared", "gruneisen_parameter": 1.23, "slope_cm-1_per_GPa": 5.6, "kinetic_energy_and_motion": "Ge 99%; stretches Ge–Ge"}, {"frequency_cm-1": 224, "symmetry": "B1g", "allowed_in": "Raman", "gruneisen_parameter": 1.23, "slope_cm-1_per_GPa": 5.7, "kinetic_energy_and_motion": "Ge 98%; stretches Ge–Ge"}, {"frequency_cm-1": 225, "symmetry": "B2g", "allowed_in": "Raman", "gruneisen_parameter": 1.24, "slope_cm-1_per_GPa": 5.7, "kinetic_energy_and_motion": "Ge 97%; stretches Ge–Ge"}, {"frequency_cm-1": 234, "symmetry": "B1g", "allowed_in": "Raman", "gruneisen_parameter": 1.27, "slope_cm-1_per_GPa": 6.1, "kinetic_energy_and_motion": "N 99%; turns GeN₂ groups"}, {"frequency_cm-1": 234, "symmetry": "Au", "allowed_in": "neither Raman nor infrared", "gruneisen_parameter": 1.28, "slope_cm-1_per_GPa": 6.1, "kinetic_energy_and_motion": "N 99%; turns GeN₂ groups"}, {"frequency_cm-1": 249, "symmetry": "B3u", "allowed_in": "infrared", "gruneisen_parameter": 1.09, "slope_cm-1_per_GPa": 5.6, "kinetic_energy_and_motion": "N 83%, Ge 16%; turns GeN₂ groups"}, {"frequency_cm-1": 249, "symmetry": "B2g", "allowed_in": "Raman", "gruneisen_parameter": 1.09, "slope_cm-1_per_GPa": 5.6, "kinetic_energy_and_motion": "N 83%, Ge 16%; turns GeN₂ groups"}, {"frequency_cm-1": 395, "symmetry": "Ag", "allowed_in": "Raman", "gruneisen_parameter": 0.67, "slope_cm-1_per_GPa": 5.4, "kinetic_energy_and_motion": "N 89%; bends GeN₂ groups"}, {"frequency_cm-1": 395, "symmetry": "B1u", "allowed_in": "infrared", "gruneisen_parameter": 0.67, "slope_cm-1_per_GPa": 5.4, "kinetic_energy_and_motion": "N 89%; bends GeN₂ groups"}, {"frequency_cm-1": 611, "symmetry": "B2u", "allowed_in": "infrared", "gruneisen_parameter": 0.74, "slope_cm-1_per_GPa": 9.3, "kinetic_energy_and_motion": "N 88%; stretches Ge–N antisymmetrically"}, {"frequency_cm-1": 623, "symmetry": "B3g", "allowed_in": "Raman", "gruneisen_parameter": 0.72, "slope_cm-1_per_GPa": 9.2, "kinetic_energy_and_motion": "N 89%; stretches Ge–N antisymmetrically"}, {"frequency_cm-1": 646, "symmetry": "B1u", "allowed_in": "infrared", "gruneisen_parameter": 0.76, "slope_cm-1_per_GPa": 10.1, "kinetic_energy_and_motion": "N 94%; stretches Ge–N symmetrically"}, {"frequency_cm-1": 648, "symmetry": "Ag", "allowed_in": "Raman", "gruneisen_parameter": 0.74, "slope_cm-1_per_GPa": 9.9, "kinetic_energy_and_motion": "N 94%; stretches Ge–N symmetrically"}], "bulk_modulus_GPa": 49, "percent_change_of_axes_for_1_percent_of_volume": {"a": 0.31, "b": 0.32, "c": 0.38}}, "structure": {"origin_choice": 2, "cell": {"a": 4.024, "b": 17.988, "c": 9.112}, "sites": [["Sr", "2a", 0.25, 0.25, 0.241], ["Sr", "2b", 0.25, 0.75, 0.1626], ["Sr", "4e", 0.25, 0.0661, 0.8859], ["Sr", "4e", 0.25, 0.6104, 0.4635], ["Ge", "2a", 0.25, 0.25, 0.5804], ["Ge", "4e", 0.25, 0.0554, 0.2627], ["Ge", "4e", 0.25, 0.6194, 0.8542], ["N", "4e", 0.25, 0.1669, 0.7071]], "relaxed_in": "r²SCAN", "starting_structure": "a calculated one from the Materials Project"}, "ground_state": {"method": "r²SCAN", "program": "dft", "energy_above_hull_meV_per_atom": 0, "magnetic_order": "none"}, "notes_on_the_results": {"notes": ["If it's really a metal, free electrons largely hide the infrared lines.", "A separate calculation of its harmonic spectrum, by frozen waves, found no imaginary mode at its own wavevectors."]}, "run_times": {"this_property": ["r²SCAN relaxation in a fixed cell, 6 runs (26 atoms, 128 k-points): from 56 s (3 steps) to 3.0 min (5 steps) on 16 vCPUs (Intel Xeon), summing to 9.9 min.", "r²SCAN DFPT Γ-point phonons with their ground state, 3 runs (26 atoms, 128 k-points): 2.3 to 2.7 h each on 16 vCPUs (Intel Xeon), summing to 7.7 h.", "Together these used 126 vCPU-hours."]}}